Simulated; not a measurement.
{"formula": "AgS2", "space_group": "P2/c", "property": "Bader charges", "method": {"name": "r²SCAN, with Bader's analysis of the density", "program": "our DFT code", "known_error": "In our tests on over 100 crystals, our DFT code's and VASP's mean charges of an element differed by 0.01 e in the median, and by about 0.3 e at most, in perchlorates, where our DFT code's match a calculation with all the electrons."}, "notes": ["Sites are numbered by element in the order of the structure's list, and are given only where an element's atoms differ by 0.05 e or more.", "A Bader charge is not an oxidation state: in a salt it's usually smaller, and in an alloy it also counts how the atoms share the space.", "Our own script averages the atoms' charges, and gives any maximum of the density on a bond between two like atoms of a non-metal or metalloid to those atoms.", "Electrons between the atoms, as in an electride, count as an atom's unless the density has a maximum there.", "The remaining notes are on the crystal's structure and ground state.", "r²SCAN puts Cu's and Ag's filled d levels too high, so such a compound's gap is typically 0.6 to 1.1 eV too narrow, and can close."], "caution": "The crystal's structure or ground state is in some doubt; see the notes after the results.", "values": {"mean_charges_e": {"Ag": 0.53, "S": -0.26}, "charges_of_unlike_sites_e": {"Ag1": 0.55, "Ag2": 0.5}, "mean_basin_volumes_Å3": {"Ag": 19.1, "S": 21.9}}, "structure": {"cell": {"a": 8.118, "b": 4.154, "c": 8.753, "beta": 121.64}, "sites": [["Ag", "2a", 0, 0, 0], ["Ag", "2f", 0.5, 0.4947, 0.25], ["S", "4g", 0.2095, 0.3507, 0.4524], ["S", "4g", 0.284, 0.0882, 0.3006]], "relaxed_in": "r²SCAN", "starting_structure": "a calculated one from the Alexandria database"}, "ground_state": {"method": "r²SCAN", "program": "our DFT code", "energy_above_hull_meV_per_atom": 72, "magnetic_order": "none"}, "notes_on_the_results": {"notes": ["The remaining notes are on the crystal's structure and ground state.", "The crystal lies 72 meV per atom above another structure of this formula, one built by analogy in space group Pa-3."]}, "run_times": {"this_property": ["Our DFT code, r²SCAN single point with Bader charges (12 atoms, 360 k-points): 19 s on 16 vCPUs (Intel Xeon)."]}}